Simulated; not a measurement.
{"material": "amorphous SiO₂/largely crystalline HfO₂ with an oxide layer of 50% Ba and 50% V", "family": "dipole layers between amorphous silica and largely crystalline hafnia", "design": {"dopant": "Ba", "codopant": "V", "share": 50}, "added_cations_1e14_per_cm2": {"Ba": 3.63, "V": 3.63}, "method": "Learned potentials made this structure. NEP89 quenched the two films, and PET-MAD relaxed them, and then, with every mass set to 25 u, melted the middle of the stack at 5000 K, held it at 3200 K for 4.5 ps, cooled it to 1400 K in 9 ps and then to 100 K, and relaxed it. r²SCAN at 500 eV (PAW, Γ point, dipole correction) then relaxed it for up to 12 steps, towards 0.12 eV/Å. Atoms tagged 0 stayed where the potentials put them, and those tagged 2 moved as one body. The undoped stacks' and crystalline oxides' values were calculated beforehand in the DFT code, with the same PAW files. A threshold shift is the vacuum step of a blank, which is the same stack with a layer of HfO₂, less this stack's.", "check_against_measurements": "This method missed its check: for six elements, differences between mean shifts were 0.32 V off, where 0.25 was allowed and predicting no change gives 0.44. That supports a large change's direction, and not its size. The other quantities are unchecked. No measured shift was compared for Ba. No measured shift was compared for V.", "limits": "There is no silicon channel, gate metal or fixed charge, and the layer was put at the interface by hand. The potentials have no explicit long-range electrostatics. PET-MAD's energies favour large dipoles more than r²SCAN's do, so it probably exaggerates differences between layers. The slab's free faces can set its gap. The melt's height is fixed by an assumed volume for each oxide, which the added thickness mostly repeats.", "note": "This is one small glass. Its step scatters from glass to glass by 0.6 to 1.2 V, depending on the layer, so only the mean of many is a prediction. A state's shares are as the DFT code divides it among the atoms, and another division would give other shares.", "zero_of_the_shifts": "The blank only adds HfO₂ to HfO₂, which should shift nothing, yet its vacuum step lies 0.26 ± 0.05 V from that of the stack with no layer, for an unknown cause. So the zero of these shifts is unsure by about that much, and those from the blank were mostly more negative than the measured ones.", "threshold_shift_of_all_cells_V": {"mean": -0.621, "standard_error": 0.083, "cells": 127, "mean_from_the_stack_with_no_layer": -0.362}, "r2SCAN": {"vacuum_step_hafnia_less_silica_eV": -1.144, "slab_gap_eV": 1.859, "highest_filled_state_shares": {"O": 0.95, "Si": 0.05, "Hf": 0.0, "V": 0.0, "Ba": 0.0}, "lowest_empty_state_shares": {"O": 0.26, "Si": 0.01, "Hf": 0.02, "V": 0.7, "Ba": 0.0}, "threshold_shift_V": -0.552, "largest_force_left_eV_per_angstrom": 0.101, "dopants": {"Ba": {"effective_coordination_number": 5.92, "oxygen_bond_angstrom": 2.738, "share_of_its_oxygens_on_Si": 0.46, "share_of_its_oxygens_on_Hf": 0.5}, "V": {"effective_coordination_number": 4.15, "oxygen_bond_angstrom": 1.741, "share_of_its_oxygens_on_Si": 0.35, "share_of_its_oxygens_on_Hf": 0.35}}, "Si_O_Si_bridges": 44, "oxygens_on_one_Si": 9, "O_O_bonds": 0}, "structure_from_the_learned_potentials": {"cell_angstrom": [10.5, 10.5, 30.0], "elements": "O O O O O Si Si O O O O O O O Si O O Si O O O Si Si Si Si O O Si O O O Si O Si O O O O O O O Si O O O Si O Si O O Si Si O O Si O Si O O Si Si O O O Si O Si O O Si O Si O O O O Hf Hf O Hf Hf O O O O O O O O Hf O O Hf Hf O Hf O Hf Hf O O O Hf O Hf Hf O Hf O Hf O O O O Hf O Hf Hf O Hf O Hf O Hf O O O O O O O O O O O O O O O Hf Hf Hf O O V V O O Ba V Ba O Ba Ba O O O O O O O V O O O O", "tags": "0001000011000001111000010111010011111001001001101011111011010011100111102112122122111112222121222111112112221121221212221112111222121122212121121111111111111111111111", "positions_angstrom": [[8.595, 2.858, 5.296], [7.49, 2.323, 7.606], [4.572, 2.184, 7.89], [2.563, 6.279, 12.601], [8.938, 7.068, 8.547], [7.246, 3.088, 6.197], [4.482, 1.883, 6.301], [7.182, 4.684, 6.479], [4.74, 4.67, 12.179], [5.819, 0.241, 9.324], [0.291, 10.341, 7.96], [3.583, 8.041, 5.844], [9.866, 8.601, 6.254], [5.073, 6.066, 6.408], [10.054, 2.414, 5.898], [4.084, 1.405, 16.131], [4.11, 3.908, 15.721], [4.645, 1.39, 9.371], [1.87, 8.683, 10.186], [5.875, 2.416, 5.617], [7.478, 7.368, 6.446], [3.532, 6.531, 6.448], [8.811, 2.454, 8.528], [1.429, 7.196, 13.41], [6.568, 6.095, 6.982], [9.085, 3.77, 9.475], [0.9, 8.469, 12.527], [8.254, 3.892, 15.447], [2.935, 6.519, 7.968], [3.342, 5.358, 10.133], [10.207, 0.818, 5.56], [3.209, 9.513, 6.431], [0.242, 6.152, 13.755], [0.476, 8.284, 10.929], [7.172, 4.654, 16.296], [5.531, 8.0, 13.498], [8.993, 1.139, 9.467], [2.65, 5.409, 5.634], [6.499, 6.269, 8.603], [4.857, 2.38, 10.69], [4.184, 0.282, 6.056], [2.167, 3.931, 6.175], [0.821, 5.182, 9.514], [8.343, 9.506, 8.073], [10.048, 2.59, 7.508], [7.647, 6.866, 9.576], [2.699, 3.512, 11.892], [9.527, 10.202, 8.97], [8.224, 5.798, 10.599], [0.786, 3.398, 5.472], [3.198, 5.112, 11.705], [9.998, 4.775, 13.331], [9.976, 9.476, 10.37], [4.465, 8.721, 10.239], [9.816, 5.178, 10.296], [2.064, 4.099, 7.81], [3.154, 9.433, 9.611], [2.014, 7.823, 14.786], [1.741, 9.798, 5.836], [3.754, 2.486, 14.973], [8.673, 8.107, 7.278], [3.147, 9.31, 8.034], [9.63, 0.564, 14.869], [3.262, 0.579, 9.83], [5.929, 9.435, 10.353], [3.262, 2.797, 5.77], [2.335, 5.307, 8.88], [7.058, 8.286, 10.135], [6.118, 10.109, 11.793], [4.312, 3.051, 12.06], [10.367, 6.845, 10.859], [0.245, 10.005, 6.37], [3.886, 2.687, 24.638], [2.482, 9.559, 20.461], [6.928, 10.272, 14.483], [1.445, 2.686, 24.698], [8.946, 0.901, 20.604], [2.594, 4.436, 24.272], [9.094, 7.935, 22.684], [2.94, 0.408, 17.427], [0.006, 6.185, 23.174], [9.135, 9.691, 24.634], [1.268, 1.93, 16.948], [0.168, 3.436, 13.951], [10.091, 4.424, 11.765], [5.03, 9.715, 21.04], [9.786, 1.211, 18.803], [9.134, 2.69, 24.636], [6.693, 2.688, 24.691], [2.593, 0.935, 24.272], [6.374, 0.938, 22.873], [7.685, 9.802, 20.516], [7.84, 4.437, 24.265], [0.791, 6.128, 19.302], [1.444, 9.684, 24.697], [0.007, 2.687, 23.168], [9.097, 0.944, 22.68], [0.644, 2.633, 19.044], [3.605, 8.008, 20.628], [7.152, 0.15, 17.888], [10.101, 4.461, 19.043], [7.697, 6.314, 20.897], [2.593, 7.934, 24.274], [10.147, 7.702, 18.946], [6.318, 6.287, 19.403], [5.255, 6.188, 23.164], [6.37, 4.438, 22.874], [7.841, 7.937, 24.266], [7.309, 4.632, 19.073], [3.609, 0.73, 20.573], [3.846, 0.938, 22.686], [4.069, 10.207, 13.67], [6.694, 6.188, 24.689], [3.887, 9.69, 24.643], [8.941, 8.022, 20.532], [3.845, 7.942, 22.687], [6.214, 9.547, 19.14], [7.843, 0.938, 24.263], [1.122, 0.937, 22.882], [0.009, 9.685, 23.167], [4.516, 0.361, 18.759], [8.654, 4.44, 20.538], [3.964, 9.181, 16.557], [5.256, 2.687, 23.165], [0.03, 2.585, 20.978], [7.446, 7.887, 18.847], [10.239, 6.192, 21.053], [1.12, 4.438, 22.886], [1.446, 6.185, 24.704], [3.889, 6.188, 24.64], [10.133, 9.674, 21.096], [6.694, 9.688, 24.692], [4.398, 2.709, 20.822], [4.858, 7.892, 19.073], [9.091, 4.444, 22.681], [3.842, 4.442, 22.684], [9.135, 6.187, 24.645], [2.433, 6.341, 20.525], [1.122, 7.932, 22.885], [3.679, 4.568, 20.469], [5.255, 9.688, 23.168], [3.276, 5.122, 17.197], [7.856, 2.58, 20.634], [6.371, 7.939, 22.875], [8.166, 0.99, 14.186], [0.827, 3.089, 15.684], [2.07, 6.781, 17.704], [9.629, 3.431, 16.231], [0.523, 1.569, 12.205], [2.742, 8.052, 16.409], [9.404, 9.662, 17.15], [2.281, 1.433, 19.189], [6.342, 2.581, 17.849], [5.79, 5.745, 14.414], [2.194, 4.261, 18.987], [7.56, 2.478, 14.985], [4.586, 2.416, 13.521], [4.667, 4.958, 18.688], [2.185, 2.336, 14.593], [8.539, 4.809, 14.077], [3.973, 6.655, 16.185], [5.56, 9.646, 13.426], [1.531, 4.491, 16.191], [4.999, 6.093, 21.03], [1.638, 9.348, 17.101], [8.502, 1.313, 12.614]]}, "structure_after_r2SCAN": {"cell_angstrom": [10.5, 10.5, 30.0], "elements": "O O O O O Si Si O O O O O O O Si O O Si O O O Si Si Si Si O O Si O O O Si O Si O O O O O O O Si O O O Si O Si O O Si Si O O Si O Si O O Si Si O O O Si O Si O O Si O Si O O O O Hf Hf O Hf Hf O O O O O O O O Hf O O Hf Hf O Hf O Hf Hf O O O Hf O Hf Hf O Hf O Hf O O O O Hf O Hf Hf O Hf O Hf O Hf O O O O O O O O O O O O O O O Hf Hf Hf O O V V O O Ba V Ba O Ba Ba O O O O O O O V O O O O", "tags": "0001000011000001111000010111010011111001001001101011111011010011100111102112122122111112222121222111112112221121221212221112111222121122212121121111111111111111111111", "positions_angstrom": [[8.595, 2.858, 5.296], [7.49, 2.323, 7.606], [4.572, 2.184, 7.89], [2.635, 6.138, 12.505], [8.938, 7.068, 8.547], [7.246, 3.088, 6.197], [4.482, 1.883, 6.301], [7.182, 4.684, 6.479], [4.873, 4.569, 12.106], [5.836, 0.152, 9.214], [0.291, 10.341, 7.96], [3.583, 8.041, 5.844], [9.866, 8.601, 6.254], [5.073, 6.066, 6.408], [10.054, 2.414, 5.898], [4.422, 1.194, 15.99], [4.456, 3.678, 15.495], [4.708, 1.338, 9.317], [1.888, 8.684, 10.188], [5.875, 2.416, 5.617], [7.478, 7.368, 6.446], [3.532, 6.531, 6.448], [8.811, 2.454, 8.528], [1.561, 7.079, 13.347], [6.568, 6.095, 6.982], [9.091, 3.789, 9.444], [0.995, 8.384, 12.522], [8.527, 3.711, 15.446], [2.935, 6.519, 7.968], [3.388, 5.24, 10.084], [10.207, 0.818, 5.56], [3.209, 9.513, 6.431], [0.347, 6.073, 13.729], [0.499, 8.263, 10.93], [7.472, 4.542, 16.265], [5.833, 7.864, 13.313], [8.992, 1.137, 9.458], [2.65, 5.409, 5.634], [6.499, 6.269, 8.603], [5.043, 2.338, 10.574], [4.184, 0.282, 6.056], [2.167, 3.931, 6.175], [0.822, 5.248, 9.476], [8.343, 9.506, 8.073], [10.048, 2.59, 7.508], [7.66, 6.838, 9.577], [2.877, 3.358, 11.834], [9.527, 10.202, 8.97], [8.238, 5.771, 10.602], [0.786, 3.398, 5.472], [3.316, 4.971, 11.653], [10.221, 4.64, 13.279], [10.006, 9.472, 10.37], [4.488, 8.678, 10.224], [9.834, 5.166, 10.284], [2.064, 4.099, 7.81], [3.184, 9.41, 9.61], [2.25, 7.626, 14.698], [1.741, 9.798, 5.836], [4.061, 2.246, 14.814], [8.673, 8.107, 7.278], [3.147, 9.31, 8.034], [9.957, 0.435, 14.682], [3.328, 0.553, 9.857], [5.951, 9.398, 10.301], [3.262, 2.797, 5.77], [2.335, 5.307, 8.88], [7.086, 8.253, 10.143], [6.149, 10.124, 11.716], [4.503, 2.938, 11.966], [10.352, 6.845, 10.86], [0.245, 10.005, 6.37], [4.289, 2.24, 24.413], [2.919, 9.125, 20.186], [7.234, 10.104, 14.336], [1.848, 2.239, 24.473], [9.376, 0.456, 20.38], [2.997, 3.988, 24.048], [9.497, 7.488, 22.459], [3.327, 0.096, 17.251], [0.408, 5.738, 22.949], [9.538, 9.243, 24.409], [1.614, 1.663, 16.761], [0.545, 3.361, 13.824], [10.203, 4.379, 11.703], [5.447, 9.272, 20.804], [10.214, 0.774, 18.572], [9.537, 2.242, 24.412], [7.096, 2.24, 24.466], [2.996, 0.488, 24.047], [6.777, 0.491, 22.648], [8.098, 9.376, 20.262], [8.243, 3.99, 24.04], [1.198, 5.692, 19.122], [1.847, 9.236, 24.472], [0.41, 2.24, 22.943], [9.5, 0.496, 22.455], [1.039, 2.223, 18.834], [4.029, 7.571, 20.394], [7.546, -0.297, 17.626], [10.495, 4.033, 18.841], [8.118, 5.877, 20.653], [2.996, 7.487, 24.049], [10.55, 7.249, 18.721], [6.756, 5.835, 19.153], [5.658, 5.74, 22.939], [6.772, 3.991, 22.649], [8.244, 7.489, 24.041], [7.691, 4.133, 18.907], [4.037, 0.298, 20.357], [4.249, 0.491, 22.461], [4.315, 10.0, 13.764], [7.096, 5.741, 24.465], [4.29, 9.243, 24.419], [9.346, 7.59, 20.298], [4.248, 7.494, 22.462], [6.624, 9.107, 18.893], [8.246, 0.491, 24.039], [1.525, 0.489, 22.657], [0.412, 9.238, 22.942], [4.946, -0.014, 18.543], [9.055, 3.974, 20.333], [4.336, 8.871, 16.45], [5.659, 2.24, 22.94], [0.43, 2.15, 20.765], [7.866, 7.455, 18.604], [10.655, 5.756, 20.839], [1.523, 3.991, 22.662], [1.849, 5.738, 24.48], [4.292, 5.74, 24.416], [10.543, 9.224, 20.865], [7.097, 9.241, 24.467], [4.822, 2.282, 20.595], [5.276, 7.447, 18.831], [9.494, 3.996, 22.456], [4.245, 3.994, 22.459], [9.538, 5.739, 24.42], [2.852, 5.906, 20.34], [1.525, 7.484, 22.66], [4.099, 4.146, 20.246], [5.658, 9.241, 22.943], [3.686, 4.843, 17.002], [8.264, 2.113, 20.437], [6.774, 7.491, 22.65], [8.438, 0.865, 14.116], [1.146, 2.872, 15.554], [2.516, 6.504, 17.594], [9.957, 3.248, 16.11], [0.803, 1.356, 12.226], [3.088, 7.762, 16.287], [9.803, 9.23, 16.898], [2.699, 1.058, 19.003], [6.663, 2.14, 17.698], [6.156, 5.584, 14.235], [2.6, 3.873, 18.773], [7.82, 2.274, 15.059], [4.861, 2.195, 13.346], [5.071, 4.568, 18.455], [2.486, 2.107, 14.441], [8.775, 4.552, 14.03], [4.296, 6.377, 15.923], [5.8, 9.51, 13.36], [1.883, 4.247, 16.086], [5.428, 5.651, 20.795], [1.992, 9.077, 16.954], [8.707, 1.326, 12.573]]}, "run_times": ["melt and quench of 2 cells with the learned potential PET-MAD, 64 runs (166 atoms): 2,913 to 5,235 s each on 4 vCPUs (AMD EPYC, Intel Xeon).", "r²SCAN relaxation, 128 runs (166 atoms): 122 to 1,188 s each on 16 vCPUs (AMD EPYC, Intel Xeon).", "HSE06 single point, 4 runs (166 atoms): 581 to 1,053 s each on 16 vCPUs (AMD EPYC)."]}